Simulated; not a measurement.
{"formula": "UHBrCl", "space_group": "R3m", "property": "electric field gradients and quadrupole couplings", "method": {"name": "r²SCAN+rVV10", "program": "dft", "known_error": "In our tests on 74 crystals, none a known magnet or with a U, 83 quadrupole couplings lay typically 10% from the measured ones, but small ones can be far off, and in four salts with nearly degenerate d orbitals Fe's Mössbauer splittings were mostly 1.6 to 3 times too large."}, "notes": ["The gradients are for atoms at rest. Vzz is the tensor's principal value of largest size. A coupling is the size of eQVzz/h, for the isotope's tabulated quadrupole moment Q (Stone, IAEA, INDC(NDS)-0833, 2021).", "Spin–orbit coupling is left out, which can move the gradients at and beside U. In our tests it moved some heavy elements' by next to nothing, and Bi's in Bi₂Se₃ by over half.", "The gradients are those of the magnetic state, whose order, uneven filling of the orbitals or slight distortion can give a site a gradient or an asymmetry that the structure's symmetry forbids. Where it makes a site's atoms differ, the largest is given. An NQR line leaves out the hyperfine field of that order, which would split it.", "Our tests had no ²H.", "The remaining notes are on the crystal's structure and ground state.", "A partly filled 5f shell has several states in r²SCAN, and a calculation can end in one that is up to 0.1 eV per atom above the lowest, with another gap and another ranking of the magnetic orders.", "The ground state's moments on uranium are the spins alone, without the orbital moments that spin–orbit coupling brings. The real moments on uranium, and their order, may be quite different, or they may vanish.", "r²SCAN puts the filled 5f levels of uranium too high and the empty ones too low, so the real gap may be much wider than r²SCAN's, as it was by 1.5 to 2 eV in our tests of three dioxides.", "With spin–orbit coupling a gap in r²SCAN+rVV10 is usually too narrow, so it needn't be nearer the real one than the gap without.", "r²SCAN+rVV10 can choose the wrong magnetic order, or give one to a crystal that really has none."], "structure": {"cell": {"a": 3.943, "c": 20.228}, "sites": [["U", "3a", 0, 0, 0], ["H", "3a", 0, 0, 0.3347], ["Br", "3a", 0, 0, 0.7644], ["Cl", "3a", 0, 0, 0.5792]], "relaxed_in": "r²SCAN+rVV10", "starting_structure": "a calculated one from the Alexandria database"}, "values": {"sites": {"U": {"Vzz_1e21_V_per_m2": null}, "H": {"Vzz_1e21_V_per_m2": -0.45, "asymmetry": 0.08, "isotope": "2H", "quadrupole_coupling_size_MHz": 0.031, "highest_NQR_line_MHz": 0.024}, "Br": {"Vzz_1e21_V_per_m2": 3.39, "asymmetry": 0.03, "isotope": "79Br", "quadrupole_coupling_size_MHz": 25.3, "highest_NQR_line_MHz": 12.7}, "Cl": {"Vzz_1e21_V_per_m2": -0.159, "asymmetry": 0.5, "Vzz_axis": "towards a neighbouring U", "isotope": "35Cl", "quadrupole_coupling_size_MHz": 0.314, "highest_NQR_line_MHz": 0.164}}}, "ground_state": {"method": "r²SCAN+rVV10", "program": "dft", "energy_above_hull_meV_per_atom": 10, "magnetic_order": "antiferromagnetic"}, "notes_on_the_results": {"notes": ["In 10²¹ V/m², Vzz comes out as +23.7 (asymmetry 0.02) at U. That isn't given as a value, since the f shell may be partly filled, and this calculation can't be relied on for which of its orbitals are filled.", "By Löwdin's projections, Cl's p orbital along the axis of Vzz holds 1.78 electrons, and the two across it 1.78 each on average. These counts move charge from anions to cations, so they compare only between sites with like neighbours, and to about 0.03 electron. In our tests an imbalance of under 0.2 electron followed the gradient poorly."]}, "run_times": {"this_property": ["r²SCAN+rVV10 single point with electric field gradients (16 atoms, 128 k-points, spin-polarised): 11 min on 16 vCPUs (Intel Xeon).", "r²SCAN+rVV10 single point (16 atoms, 128 k-points, spin-polarised): 13 min on 16 vCPUs (Intel Xeon).", "Together these used 6.4 vCPU-hours."]}}